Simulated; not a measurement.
{"formula": "LaCuO3", "space_group": "Pm-3m", "property": "electronic permittivity and Born charges", "method": {"name": "HSE06 perturbation theory, with the ions held, on the structure from r²SCAN, in its magnetic order and averaged over that order's domains", "program": "dft", "known_error": "In our tests of HSE06 on 15 magnetic insulators, beside four in which it gave no value or didn't finish, the electronic permittivity was typically 6% from the measured one, and no crystal's mean error was much over 10%, except in two compounds of Eu, whose values were 20 and 51% too high."}, "notes": ["The structure's stability wasn't tested in HSE06.", "The remaining notes are on the crystal's structure and ground state.", "A real form can lie above another if it is made at high pressure or temperature. DFT can also misrank two forms, as r²SCAN puts rutile above anatase, and hcp Co above bcc.", "r²SCAN can choose the wrong magnetic order, or give one to a crystal that really has none."], "caution": "Some of these results are doubtful; see the notes after them.", "structure": {"cell": {"a": 3.841}, "sites": [["La", "1a", 0, 0, 0], ["Cu", "1b", 0.5, 0.5, 0.5], ["O", "3c", 0, 0.5, 0.5]], "relaxed_in": "r²SCAN", "starting_structure": "a measured one from the Crystallography Open Database"}, "values": {"electronic_permittivity": null, "refractive_index": null, "principal_refractive_indices": null, "birefringence": null, "reflectance_below_the_gap": null, "electronic_polarisability_Å3_per_formula_unit": null, "electronic_permittivity_tensor": null, "born_charges_e": null}, "ground_state": {"method": "r²SCAN", "program": "dft", "energy_above_hull_meV_per_atom": 18, "magnetic_order": "antiferromagnetic"}, "notes_on_the_results": {"notes": ["The numbers that follow are only as calculated, and are too unsure to count as results. The response to a field didn't converge with the k-points of our usual mesh, and a run on a finer one gave no result.", "Electronic permittivity ε∞, with the ions held: 10.14. Well below the gap and above the vibrations, the mean gives a refractive index of 3.185.", "Born charges in e, as means over directions: La +4.34, Cu +3.97, O −2.77 (principal values −4.36, −1.98 and −1.98).", "Where the gap without exact exchange is narrow or closed, as it is here, HSE06's electronic permittivity can be far off.", "The remaining notes are on the crystal's structure and ground state.", "The crystal's relaxation began in space group P4/mmm with 5 atoms in the primitive cell, and ended within 0.03 Å of the higher symmetry of space group Pm-3m.", "The crystal lies 18 meV per atom above another structure of this formula, a measured one (COD 1551940) in space group R-3c.", "Without a U, the gap in r²SCAN of a compound with moments on an open d shell can be several times too narrow."]}, "run_times": {"this_property": ["HSE06 single point (10 atoms, 75 k-points, spin-polarised): 63 s on 16 vCPUs (Intel Xeon).", "HSE06 DFPT permittivity and Born charges with their ground state (10 atoms, 75 k-points, spin-polarised): 17 min on 16 vCPUs (Intel Xeon).", "HSE06 DFPT permittivity and Born charges with their ground state, unfinished (10 atoms, 7×7×7 k-mesh, spin-polarised): 5.0 h on 16 vCPUs (Intel Xeon).", "Together these used 85 vCPU-hours."]}}